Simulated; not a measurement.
{"formula": "Na2AgCrBr6", "space_group": "R3", "property": "relaxed structure and formation energy", "method": {"name": "r²SCAN+U+rVV10 (U = 1 eV on Cr)", "program": "dft", "known_error": "On oxides and halides with a U in our tests, it missed measured formation enthalpies by 0.03 eV per atom and volumes by 2% on average. Its competing phases and elements may have used any of our builds. Put on one zero, their energies agreed within 0.13 meV per atom in nine of ten, but about one magnetic run in fifty ended in another state."}, "notes": ["A learned potential took the relaxation's first steps, and DFT finished it. No distortion of lower symmetry was looked for, except any that an order of spins or orbitals brings, so the crystal may be unstable against one.", "The hull is built from a list of measured and predicted phases of these elements, in the same method. Most of those were relaxed by a learned potential and then loosely by DFT, which in a few left the potential's cell as it was.", "The energies of the metals with a U, and of O₂, F₂ and Cl₂, each have a shift that is fitted to measured formation enthalpies.", "A label such as Na1 counts that element's sites, in the structure's order.", "The formation energy is relative to bcc Na, fcc Ag, Cr's fitted energy and solid Br₂.", "Our list of phases has no other structure of this formula, so none was compared.", "In our tests on five chlorides and bromides, the gap in r²SCAN with a U was up to 1.5 eV too narrow.", "r²SCAN+U+rVV10 can choose the wrong magnetic order, or give one to a crystal that really has none."], "caution": "Some of these results are doubtful; see the notes after them.", "values": {"formation_energy_eV_per_atom": -1.162, "energy_above_hull_meV_per_atom": 44, "band_gap_eV": 1.46, "gap_is_direct": false, "least_direct_gap_eV": 1.62, "density_g_per_cm3": 4.32, "volume_Å3_per_atom": 26.35, "magnetic_order": "ferromagnetic", "kind_of_order_is_decided_in_this_method": false, "net_moment_μB_per_formula_unit": 3.0, "dimensions_of_bonding": 3, "is_polar": true, "nearest_neighbours_Å": {"Cr–Br": 2.54, "Ag–Br": 2.78, "Na–Br": 2.86}, "neighbours": {"Na1": "6 Br (3 at 2.86 and 3 at 2.96 Å) [NaBr₆ octahedron, angles 75 to 107°]", "Na2": "6 Br (3 at 2.88 and 3 at 3.00 Å) [NaBr₆ octahedron, angles 73 to 109°]", "Ag": "6 Br (3 at 2.78 and 3 at 2.89 Å) [AgBr₆ octahedron, angles 87 to 96°]", "Cr": "6 Br at 2.54 Å [CrBr₆ octahedron]", "Br1": "1 Cr at 2.54 Å, 2 Na at 2.88 and 2.96 Å and 1 Ag at 2.89 Å", "Br2": "1 Cr at 2.54 Å, 1 Ag at 2.78 Å and 2 Na at 2.86 and 3.00 Å"}, "shortest_distances_of_other_pairs_Å": {"Na–Ag": 3.6, "Na–Cr": 3.69}, "lowest_mixture_of_other_formulas": [{"formula": "CrBr3", "space_group": "R-3", "share_of_atoms": 0.4, "formation_energy_eV_per_atom": -0.996, "structure_is_from": "the Materials Project"}, {"formula": "NaBr", "space_group": "Fm-3m", "share_of_atoms": 0.4, "formation_energy_eV_per_atom": -1.8, "structure_is_from": "the Materials Project"}, {"formula": "AgBr", "space_group": "Fm-3m", "share_of_atoms": 0.2, "formation_energy_eV_per_atom": -0.436, "structure_is_from": "the Materials Project"}], "energy_above_that_mixture_meV_per_atom": 44}, "structure": {"cell": {"a": 7.052, "c": 18.358}, "sites": [["Na", "3a", 0, 0, 0], ["Na", "3a", 0, 0, 0.4884], ["Ag", "3a", 0, 0, 0.1963], ["Cr", "3a", 0, 0, 0.6894], ["Br", "9b", 0.0194, 0.3926, 0.4345], ["Br", "9b", 0.0569, 0.6936, 0.2743]], "relaxed_in": "r²SCAN+U+rVV10 (U = 1 eV on Cr)", "before_relaxation": {"source": "a calculated one from the Alexandria database", "space_group": "R3", "cell": {"a": 7.192, "c": 18.619}, "sites": [["Na", "3a", 0, 0, 0], ["Na", "3a", 0, 0, 0.4871], ["Ag", "3a", 0, 0, 0.2006], ["Cr", "3a", 0, 0, 0.6908], ["Br", "9b", 0.0216, 0.3988, 0.4347], ["Br", "9b", 0.0628, 0.6952, 0.276]]}}, "notes_on_the_results": {"notes": ["Through its 6 Br, Na1 shares a face with 1 Ag, edges with 3 Cr, and corners with 6 Na (Na–Br–Na 117 to 126°) and 3 Ag. Through its 6 Br, Na2 shares a face with 1 Cr, edges with 3 Ag, and corners with 6 Na (Na–Br–Na 117 to 126°) and 3 Cr. Through its 6 Br, Ag shares a face with 1 Na, edges with 3 Na, and corners with 3 Na and 6 Cr. Through its 6 Br, Cr shares a face with 1 Na, edges with 3 Na, and corners with 3 Na and 6 Ag.", "The magnetic order is undecided, since the lowest states are too close to rank with confidence. The spins lie 7.1 Å or more apart and hardly couple, so they would be paramagnetic at all but the lowest temperatures.", "The gap depends on the order: in r²SCAN+U+rVV10 and on the same k-points, another state, with opposed spins and no net moment, has a gap that is 0.13 eV wider.", "Occupations of the d shells' natural orbitals, out of 1 for each spin, with U = 1 eV on Cr: Cr, majority 0.99 × 3, 0.44 × 2 and minority 0.24 × 2, 0.07 × 3.", "The band gap is indirect, from the zone-boundary point k = (0.5, 0, 0.5) to the zone-boundary point k = (0, 0.5, 1). Both edges of the gap belong to the majority spin. The least direct gap within one spin lies at the zone-boundary point k = (0, 0.5, 1). Here k is in the reciprocal axes of the conventional cell."]}, "run_times": {"relaxation_and_ground_state": ["The learned potential PET-OMat, first guess at the structure, which DFT may not use (10 atoms): 5 s on 4 vCPUs (AMD EPYC).", "r²SCAN+U+rVV10 single point, 4 runs (10 atoms): from 13 s (50 k-points, light settings) to 25 s (4×4×4 k-mesh, spin-polarised, light settings) on 4 vCPUs (Intel Xeon), summing to 79 s.", "r²SCAN+U+rVV10 single point, 6 runs (spin-polarised): from 6 s (10 atoms, 162 k-points) to 29 s (20 atoms, 100 k-points) on 16 vCPUs, summing to 80 s.", "r²SCAN+U+rVV10 relaxation (10 atoms, 50 k-points, spin-polarised, 5 steps): 13 s on 16 vCPUs (Intel Xeon).", "r²SCAN+U+rVV10 single point with band energies, 2 runs (10 atoms, 200 k-points, spin-polarised): 12 s (bands at 14 k-points) and 13 s (bands at 40 k-points) on 16 vCPUs (Intel Xeon).", "Together these used 37 vCPU-minutes."]}}